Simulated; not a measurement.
{"formula": "Na7Co2O6", "space_group": "C2/c", "property": "relaxed structure and ground state", "method": {"name": "r²SCANh", "program": "dft", "in_general": "The crystal is relaxed with density functional theory in a plane-wave PAW code, using r²SCANh, a hybrid of r²SCAN with a tenth of exact exchange, with spin. DFT starts from a learned potential's guess (PET-MAD or PET-OMat) where that lies near the starting structure, and from the starting structure too where the guess goes far. A few collinear magnetic orders are tried wherever a moment survives, and the relaxation keeps the starting symmetry unless such an order lowers it. All this is at 0 K, for perfectly ordered crystals, without zero-point energy, spin–orbit coupling, a Hubbard U or long-range dispersion forces. Here r²SCAN relaxes each crystal first and searches its magnetic orders. r²SCANh then relaxes it again on a coarser k-mesh, and its energy is corrected to the usual mesh by the change that r²SCAN shows between the two. That leaves an error of about 2 meV per atom in an insulator, and up to 20 in a metal. Where both functionals give a crystal no moments and a gap of over 0.15 eV, and r²SCAN shows that the coarser mesh displaces its structure, that is corrected in the same way.", "caveats": ["The hcp Co that was compared keeps the crystal's symmetry. In our tests in HSE06, a state of its d orbitals with lower symmetry lay up to 0.11 eV per atom below that, though still above fcc Co."]}, "notes": ["The hcp Co that was compared keeps the crystal's symmetry. In our tests in HSE06, a state of its d orbitals with lower symmetry lay up to 0.11 eV per atom below that, though still above fcc Co."], "structure": {"cell": {"a": 14.448, "b": 5.712, "c": 10.499, "beta": 105.42}, "sites": [["Na", "4e", 0, 0.0702, 0.25], ["Na", "8f", 0.0598, 0.3628, 0.6521], ["Na", "8f", 0.167, 0.4048, 0.405], ["Na", "8f", 0.2254, 0.0332, 0.8065], ["Co", "8f", 0.125, 0.1143, 0.0393], ["O", "8f", 0.0964, 0.2305, 0.8755], ["O", "8f", 0.1204, 0.2708, 0.1879], ["O", "8f", 0.1747, 0.1739, 0.5839]], "relaxed_in": "r²SCANh", "starting_structure": "a measured one from the Crystallography Open Database", "before_relaxation": {"space_group": "C2/c", "cell": {"a": 14.603, "b": 5.813, "c": 10.586, "beta": 104.97}, "sites": [["Na", "4e", 0, 0.0718, 0.25], ["Na", "8f", 0.0603, 0.3633, 0.6507], ["Na", "8f", 0.167, 0.4054, 0.4053], ["Na", "8f", 0.2239, 0.0334, 0.806], ["Co", "8f", 0.1238, 0.1159, 0.039], ["O", "8f", 0.0958, 0.2322, 0.8764], ["O", "8f", 0.1205, 0.2742, 0.1872], ["O", "8f", 0.1733, 0.1696, 0.5803]]}}, "values": {"volume_Å3_per_atom": 13.92, "density_g_per_cm3": 2.98, "formation_energy_eV_per_atom": -1.463, "band_gap_eV": 0.0, "magnetic_order": "antiferromagnetic", "net_spin_moment_μB_per_formula_unit": 0.0, "largest_atomic_spin_moment_μB": 2.56}, "measured": ["Measured at an unlisted temperature: a = 14.603 Å, b = 5.813 Å, c = 10.586 Å and β = 104.97° (Sofin et al., Solid State Sciences 6, 1163, 2004; COD 1534980). The relaxed volume is 3.8% smaller. In the measured cell, the relaxed fractional coordinates put every atom within 0.05 Å of its measured place."], "notes_on_the_results": {"notes": ["Relaxed Na₇Co₂O₆: space group C2/c, 30 atoms in the primitive cell, 13.92 Å³ per atom, 2.98 g/cm³", "Neighbours: Na1 has 4 O (2 at 2.32 and 2 at 2.38 Å) [NaO₄, with angles of 87, 98, 121 and 125°]. Na2 and Na3 have 4 O at 2.25 to 2.39 Å [NaO₄, with angles of 88 to 130°]. Na4 has 5 O at 2.39 to 2.60 Å [distorted NaO₅ square pyramid]. Co has 3 O (1 at 1.79, 1 at 1.81 and 1 at 1.82 Å) [CoO₃ trigonal plane]. O1, O2 and O3 have 1 Co at 1.79 to 1.82 Å and 5 Na at 2.25 to 2.60 Å. The shortest Na–Na distance is 2.90 Å, Na–Co 2.92 Å and Co–Co 3.72 Å.", "Formation energy: −1.463 eV per atom, from bcc Na (space group Im-3m), ferromagnetic fcc Co (space group Fm-3m; r²SCANh puts this form 136 meV per atom lower than hcp Co) and O₂ molecules.", "Magnetism: undecided, since r²SCANh can't rank its best parallel and opposed orders. The results here are for the one that is antiferromagnetic, with no net moment. Spins are opposed in all of the Co–Co pairs at 3.72 Å and in all at 4.21 Å. The spins form alternating (010) layers, 1.3 to 1.6 Å apart. The moments within atomic spheres, whose radii are about 0.4 of each atom's shortest bond and so grow with it, are Co ±2.56, O1 ±0.23, O2 ±0.24, O3 ±0.25 μB. r²SCAN searched the magnetic orders from 12 collinear starts, and its best with opposed spins was then relaxed in r²SCANh, as were parallel spins. In r²SCANh it lies 9.2 meV per Co below them, give or take 150 on these k-meshes, which is too little to rank them. The order that can't be ranked against this one has a net moment. Only one of the two has a gap, so they may differ in the state of their orbitals and not just in the coupling of their spins. In r²SCAN itself, the best order with opposed spins lies 11.9 meV per Co below parallel spins.", "r²SCAN had relaxed the crystal to 14.02 Å³ per atom.", "Band gap (r²SCANh): none, or under 0.05 eV. The band edges aren't followed once the gap has closed, so how far the bands overlap or have crossed is unknown. The run keeps the crystal's symmetry, so it would miss a gap that needs orbitals or charges to order."]}, "run_times": {"this_calculation": ["The learned potential PET-OMat, first guess at the structure, which DFT may not use (30 atoms): 11 s on 4 vCPUs (AMD EPYC).", "r²SCAN single point, 19 runs: from 7 s (30 atoms, 100 k-points, light settings) to 2.3 min (30 atoms, 100 k-points, spin-polarised, light settings) on 16 vCPUs, summing to 12 min.", "r²SCAN relaxation (30 atoms, 108 k-points, spin-polarised, 5 steps): 38 s on 16 vCPUs (AMD EPYC).", "r²SCAN+U single point (30 atoms, 24 k-points, spin-polarised): 29 s on 16 vCPUs (AMD EPYC).", "r²SCAN+U search for the lowest filling of the orbitals, 2 runs (30 atoms, 9 k-points, spin-polarised, light settings): 36 s to 6.0 min each on 4 vCPUs (AMD EPYC).", "r²SCAN+U single point, 18 runs (spin-polarised): from 19 s (30 atoms, 30 k-points, light settings) to 1.8 min (60 atoms, 60 k-points) on 16 vCPUs, summing to 14 min.", "r²SCAN+U single point, 5 runs (30 atoms, light settings): from 12 s (30 k-points) to 29 s (15 k-points, spin-polarised) on 4 vCPUs (AMD EPYC), summing to 1.8 min.", "r²SCANh single point, 5 runs (30 atoms, spin-polarised): from 3.9 min (36 k-points) to 9.5 min (30 k-points) on 32 vCPUs (AMD EPYC), summing to 34 min.", "r²SCANh single point (30 atoms, 36 k-points, spin-polarised): 16 min on 16 vCPUs (AMD EPYC).", "PBEsol+U single point, with its SCF unconverged (30 atoms, 9 k-points, spin-polarised): 5.4 min on 4 vCPUs (AMD EPYC).", "PBEsol+U single point, 6 runs (30 atoms, 9 k-points, spin-polarised): 12 s to 4.3 min each on 4 vCPUs (AMD EPYC), summing to 8.9 min.", "PBEsol+U search for the lowest filling of the orbitals, 3 runs (30 atoms, 9 k-points, spin-polarised, light settings): 3.3 to 6.0 min each on 4 vCPUs (AMD EPYC), summing to 15 min.", "r²SCANh relaxation, 2 runs (30 atoms, 30 k-points, spin-polarised): 16 min (5 steps) and 27 min (4 steps) on 32 vCPUs.", "r²SCAN single point with band energies (30 atoms, 240 k-points, bands at 166 k-points, spin-polarised): 1.9 min on 16 vCPUs (AMD EPYC).", "r²SCANh single point with band energies, 2 runs (30 atoms, 36 k-points, bands at 4 k-points, spin-polarised): 5.2 to 12 min each on 32 vCPUs.", "Together these used 65 vCPU-hours."]}}